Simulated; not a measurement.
{"formula": "SrPtGe3", "space_group": "I4mm", "property": "Seebeck coefficient against doping and temperature", "of": {"carriers": "electrons"}, "method": {"name": "Boltzmann equation at a constant relaxation time, on r²SCAN's bands with spin–orbit coupling", "program": "The DFT code and BoltzTraP2 26.3.1", "known_error": "In our tests on six undoped semimetals at 300 K, it had the wrong sign in four, and missed the measured coefficients by 9 to 177 μV/K. In later tests with the DFT code on ScAs and WSi₂, whose bands overlap by over 1 eV, it had the right signs, and missed their small coefficients by up to 7 μV/K. Our only test on a doped crystal whose bands overlap by over 0.1 eV in r²SCAN was Cu₃SbSe₄, which is really a semiconductor, and there it missed measured coefficients by up to 340 μV/K."}, "notes": ["Each mass is that of one parabolic band with as many electrons and the same conductivity or Seebeck coefficient. Those are of the electrons alone, and count the undoped crystal's own among them.", "The values without an axis are for grains of all orientations side by side.", "While one sign of carrier conducts, the coefficient depends on how the relaxation time changes with energy, and not on its length. The second set of values has scattering in proportion to the density of states, which in doped crystals missed measurements by more, nearly always falling short, and sometimes had the wrong sign. Among undoped semimetals it had the measured sign in CoSi, NbP, NbAs, TaAs and ScAs, but on r²SCAN's bands not in Fe₂VAl.", "Doping only moves the Fermi level in the static crystal's bands, which is crude at 10²¹ per cm³. Phonon drag and polarons are left out, and whether the crystal can be so doped or so heated isn't calculated."], "caution": "Some of these results are doubtful; see the notes after them.", "structure": {"cell": {"a": 4.504, "c": 10.152}, "sites": [["Sr", "2a", 0, 0, 0], ["Pt", "2a", 0, 0, 0.3534], ["Ge", "2a", 0, 0, 0.5973], ["Ge", "4b", 0, 0.5, 0.244]], "relaxed_in": "r²SCAN", "starting_structure": "a calculated one from the Materials Project"}, "values": {"net_doping_per_cm3": [1e+18, 1e+19, 1e+20, 1e+21], "seebeck_coefficient_microvolt_per_K": {"300 K": [-3, -3, -3, -5], "600 K": [-7, -7, -7, -9], "900 K": [-10, -11, -11, -12]}, "seebeck_coefficient_with_scattering_by_density_of_states_microvolt_per_K": {"300 K": [-3, -3, -3, 2], "600 K": [-3, -3, -3, -1], "900 K": [-6, -6, -6, -6]}, "seebeck_coefficient_by_axis_microvolt_per_K": {"a": {"300 K": [-4, -4, -5, -7], "600 K": [-10, -10, -11, -13], "900 K": [-17, -17, -17, -18]}, "c": {"300 K": [1, 1, 1, 2], "600 K": [3, 3, 3, 5], "900 K": [6, 6, 7, 8]}}, "conductivity_over_relaxation_time_1e18_per_ohm_m_s": {"300 K": [420, 420, 420, 430], "600 K": [420, 420, 420, 440], "900 K": [420, 430, 430, 440]}, "conductivity_over_relaxation_time_by_axis_1e18_per_ohm_m_s": {"a": {"300 K": [460, 460, 460, 480], "600 K": [460, 460, 460, 490], "900 K": [470, 470, 470, 490]}, "c": {"300 K": [340, 340, 340, 340], "600 K": [340, 340, 340, 340], "900 K": [340, 340, 340, 330]}}, "undoped_seebeck_coefficient_microvolt_per_K": {"300 K": -3, "600 K": -7, "900 K": -10}, "undoped_seebeck_coefficient_with_scattering_by_density_of_states_microvolt_per_K": {"300 K": -3, "600 K": -3, "900 K": -6}, "undoped_seebeck_coefficient_by_axis_microvolt_per_K": {"a": {"300 K": -4, "600 K": -10, "900 K": -17}, "c": {"300 K": 1, "600 K": 3, "900 K": 6}}, "undoped_conductivity_over_relaxation_time_1e18_per_ohm_m_s": {"300 K": 420, "600 K": 420, "900 K": 420}, "undoped_conductivity_over_relaxation_time_by_axis_1e18_per_ohm_m_s": {"a": {"300 K": 460, "600 K": 460, "900 K": 470}, "c": {"300 K": 340, "600 K": 340, "900 K": 340}}, "undoped_carriers_of_each_sign_per_cm3": {"300 K": 3.2e+21, "600 K": 3.3e+21, "900 K": 3.3e+21}, "fermi_level_above_the_conduction_band_bottom_eV": {"300 K": [0.73, 0.73, 0.74, 0.8], "600 K": [0.73, 0.73, 0.74, 0.8], "900 K": [0.73, 0.73, 0.74, 0.8]}, "conductivity_mass_in_electron_masses": {"300 K": [0.39, 0.39, 0.39, 0.41], "600 K": [0.39, 0.39, 0.4, 0.41], "900 K": [0.4, 0.4, 0.4, 0.42]}, "seebeck_mass_in_electron_masses": {"300 K": [1.1, 1.1, 1.1, 1.2], "600 K": [1.1, 1.1, 1.1, 1.1], "900 K": [1.0, 1.0, 1.1, 1.1]}, "highest_power_factor_over_relaxation_time_1e10_W_per_m_K2_s": {"300 K": 1.0, "600 K": 3.2, "900 K": 5.9}, "doping_at_that_power_factor_per_cm3": {"300 K": 1e+21, "600 K": 1e+21, "900 K": 1e+21}, "seebeck_coefficient_at_that_power_factor_microvolt_per_K": {"300 K": -5, "600 K": -9, "900 K": -12}, "overlap_of_these_bands_eV": 2.6}, "ground_state": {"method": "r²SCAN", "program": "dft", "energy_above_hull_meV_per_atom": 0, "magnetic_order": "none"}, "notes_on_the_results": {"notes": ["The undoped crystal's own electrons and holes change the coefficient by 10 μV/K or more up to 10²¹ per cm³ at 300 K, up to 10²¹ at 600 K and up to 10²¹ at 900 K, and the second set's often at heavier doping and lower temperature too. Those values hang on the overlap, and on giving electrons and holes the same relaxation time. HSE06 gives these bands no gap.", "The bands have an overlap of 2.60 eV, against an overlap of 2.78 eV without spin–orbit coupling. A narrow gap or an overlap can change much with the method, and these results with it.", "Within 0.3 eV of their bottom, the conduction bands have minima at a point near k = (0.31, 0.06, 0) (8 valleys, with one spin), at a point near k = (0.16, 0.16, 0) (4 valleys, with one spin, 0.02 eV higher) and at a point near k = (0.16, 0.15, 0.01) (4 valleys, with one spin, 0.09 eV higher). Here k is in the reciprocal axes of the conventional cell. Valleys with a barrier of under 15 meV between them count as one. Where the coupling parts the spins, a valley that is named for a point may lie beside it.", "BoltzTraP2 interpolated the bands from 800 k-points that symmetry leaves distinct, and misses further points in and around the overlap by about 10 meV.", "If the real crystal has a gap, even HSE06 may leave it too narrow or closed, since the structure was relaxed without one, which can move the bonds that set it.", "The undoped values hang on the overlap, and the coefficient above all on the assumption that electrons and holes have the same relaxation time.", "The highest power factor is sought among the dopings of 10¹⁷ to 10²¹ per cm³ that give the coefficient the carriers' own sign, and leave the Fermi level within 0.5 eV of the overlap. At 300, 600 and 900 K it is still rising at one of those limits. At 300, 600 and 900 K its coefficient is under 100 μV/K in size, so the carriers' own conduction of heat would leave a poor thermoelectric."]}, "run_times": {"this_property": ["r²SCAN+SOC single point with band energies, 4 runs (5 atoms, 512 k-points): from 17 s (bands at 48 k-points) to 39 s (bands at 258 k-points) on 16 vCPUs (AMD EPYC), summing to 1.9 min.", "BoltzTraP2, band interpolation and Boltzmann transport (5 atoms, 18 bands, 800 irreducible k-points): 47 s on 4 vCPUs (Intel Xeon).", "BoltzTraP2, band interpolation and search for valleys (5 atoms, 18 bands, 800 irreducible k-points): 27 s on 4 vCPUs (Intel Xeon).", "Together these used 36 vCPU-minutes."]}}